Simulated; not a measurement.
{"formula": "MgScAlO4", "space_group": "R3m", "property": "dielectric response", "method": {"name": "r²SCAN perturbation theory, at 0 K", "program": "dft", "known_error": "In our tests against measurements, in r²SCAN, electronic permittivities under 5, in transition metals' compounds, were typically 10% off (4 crystals), and static ones under 20 were 4% off (85, mostly measured at room temperature)."}, "notes": ["The indices and the reflectance, at normal incidence, hold well below the gap and above the vibrations, and the polarisability is by Clausius and Mossotti's relation. A single permittivity is a mean over directions, and the single index and the reflectance follow from the mean electronic permittivity. The principal indices are listed lowest first, and the birefringence is their spread.", "Tensors have x along a and y in the plane of a and b, and a Born tensor is that of the atom at its site's listed position, with a row for each direction of the field. An element's sites are numbered in the structure's order.", "The listed frequencies are harmonic, at Γ and transverse, with each degenerate set given once. Stability away from Γ wasn't calculated.", "The static permittivity is for a cell that keeps its shape, so it leaves out any part from a piezoelectric strain.", "The remaining notes are on the crystal's structure and ground state.", "The gap in r²SCAN is typically 20 to 30% too narrow, by our tests."], "values": {"static_permittivity": 12.0, "electronic_permittivity": 3.41, "ionic_permittivity": 8.57, "refractive_index": 1.85, "principal_refractive_indices": [1.778, 1.882, 1.882], "birefringence": 0.104, "reflectance_below_the_gap": 0.089, "electronic_polarisability_Å3_per_formula_unit": 8.01, "static_permittivity_tensor": [[12.4, 0, 0], [0, 12.4, 0], [0, 0, 11.2]], "electronic_permittivity_tensor": [[3.54, 0, 0], [0, 3.54, 0], [0, 0, 3.16]], "born_charges_e": [{"site": "Mg", "mean": 1.98, "tensor": [[1.78, 0, 0], [0, 1.78, 0], [0, 0, 2.37]]}, {"site": "Sc", "mean": 3.67, "tensor": [[4.18, 0, 0], [0, 4.18, 0], [0, 0, 2.64]]}, {"site": "Al", "mean": 2.85, "tensor": [[2.7, 0, 0], [0, 2.7, 0], [0, 0, 3.15]]}, {"site": "O1", "mean": -2.0, "tensor": [[-2.07, 0, 0], [0, -2.07, 0], [0, 0, -1.85]]}, {"site": "O2", "mean": -1.9, "tensor": [[-1.72, 0, 0], [0, -1.72, 0], [0, 0, -2.25]]}, {"site": "O3", "mean": -2.27, "tensor": [[-2.37, 0, 0], [0, -2.37, 0], [0, 0, -2.08]]}, {"site": "O4", "mean": -2.32, "tensor": [[-2.5, 0, 0], [0, -2.5, 0], [0, 0, -1.98]]}], "infrared_active_frequencies_cm-1": [147, 242, 250, 329, 361, 426, 502, 575, 601, 602, 677, 735], "permittivity_that_each_adds": [0.23, 1.52, 0.1, 4.2, 0.1, 0.36, 0.9, 1.01, 0.0, 0.12, 0.0, 0.04], "other_optical_frequencies_cm-1": [], "highest_polar_longitudinal_frequency_cm-1": 811}, "measured": ["Measured on MgScAlO4 (alloy, R-3m): highest zone-centre phonon 840 cm⁻¹ (polarised Raman scattering).", "Measured on ScAlMgO4 (YbFe2O4 type, R-3m): refractive index 1.7573 (single crystal, at 900 nm, along c, variable angle spectroscopic ellipsometry).", "Measured on MgScAlO4 (R-3m): refractive index 1.7489 (at 1690 nm, along c, Mueller-matrix ellipsometry)."], "structure": {"cell": {"a": 3.241, "c": 24.816}, "sites": [["Mg", "3a", 0, 0, 0], ["Sc", "3a", 0, 0, 0.2125], ["Al", "3a", 0, 0, 0.4301], ["O", "3a", 0, 0, 0.0959], ["O", "3a", 0, 0, 0.355], ["O", "3a", 0, 0, 0.5046], ["O", "3a", 0, 0, 0.9203]], "relaxed_in": "r²SCAN", "starting_structure": "a calculated one from the Materials Project"}, "ground_state": {"method": "r²SCAN", "program": "dft", "energy_above_hull_meV_per_atom": 54, "magnetic_order": "none"}, "notes_on_the_results": {"notes": ["Of the 8.57 that the ions add to the mean permittivity, 4.20 comes from the vibration at 329 cm⁻¹ (kinetic energy 74% O and 23% Sc), 1.52 from that at 242 cm⁻¹ (48% O and 38% Sc) and 1.01 from that at 575 cm⁻¹ (64% O, 19% Al and 17% Mg). The lowest vibration that adds 0.1 or more is at 147 cm⁻¹ (44% Sc, 26% O and 21% Mg), and adds 0.23. The polar vibrations' mean frequency, weighted by what each adds and taken over inverse squares, is 315 cm⁻¹.", "The lowest optical vibration's kinetic energy is 44% Sc, 26% O and 21% Mg, and the highest one's 74% O and 19% Al."]}, "run_times": {"this_property": ["r²SCAN DFPT Γ-point phonons, permittivity and Born charges with their ground state (7 atoms, 121 k-points, further k-points of its own for the field's response): 21 s on 4 vCPUs (Intel Xeon 6975P-C)."]}}